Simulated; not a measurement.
{"formula": "La2Ti3O9", "space_group": "C2/m", "property": "phonon spectrum", "method": {"name": "harmonic phonons by finite displacements in r²SCAN", "program": "Our DFT code for the forces and phonopy 4.13 for the interpolation, with our own scripts for the force constants and sums", "known_error": "In our tests of r²SCAN, 11 of 136 crystals with a measured structure had an imaginary mode, and in 7 crystals whose lowest mode was at 20i to 73i cm⁻¹, VASP's lay within 9 cm⁻¹ of it."}, "notes": ["The force constants are from frozen waves at 6 distinct wavevectors, on a superlattice that is at least 10 Å across.", "The LO–TO splitting is from Born charges and ε∞ found by perturbation theory in our DFT code with r²SCAN.", "The optical frequencies at Γ are without the shift of the longitudinal modes.", "The zone's boundary is listed only where a wave doubles the cell.", "The dispersion's lines are in the reciprocal axes of the conventional cell, and run from Γ up to the wave that doubles the primitive cell. A point with * is interpolated, which is least sure for the lowest branches, and can make a real mode imaginary. At ζ = 0 the longitudinal modes have their shift for that direction.", "A negative frequency is an imaginary one.", "Wavevectors q are in the reciprocal axes of the conventional cell.", "The remaining notes are on the crystal's structure and ground state.", "The gap in r²SCAN is typically 20 to 30% too narrow, by our tests."], "caution": "Some of these results are doubtful; see the notes after them.", "structure": {"cell": {"a": 16.408, "b": 5.463, "c": 9.528, "beta": 125}, "sites": [["La", "2a", 0, 0, 0], ["La", "2d", 0, 0.5, 0.5], ["La", "4i", 0.1683, 0, 0.5017], ["Ti", "4i", 0.0907, 0, 0.76], ["Ti", "4i", 0.2477, 0, 0.2323], ["Ti", "4i", 0.4182, 0, 0.7553], ["O", "2b", 0, 0.5, 0], ["O", "2c", 0, 0, 0.5], ["O", "4i", 0.1543, 0, 0.9972], ["O", "4i", 0.3293, 0, 0.5001], ["O", "8j", 0.0083, 0.242, 0.2669], ["O", "8j", 0.1591, 0.2511, 0.7263], ["O", "8j", 0.1665, 0.2397, 0.2588]], "relaxed_in": "r²SCAN", "starting_structure": "a calculated one from the Materials Project"}, "values": {"has_imaginary_modes": true, "most_imaginary_frequency_cm-1": -122, "most_imaginary_at": "q = (1, 0, 0)", "highest_frequency_cm-1": 893, "optical_frequencies_at_gamma_cm-1": [-82, -13, 35, 60, 78, 79, 80, 95, 97, 99, 103, 103, 109, 118, 119, 133, 135, 141, 141, 145, 160, 164, 165, 184, 185, 189, 191, 195, 205, 209, 217, 228, 239, 246, 247, 256, 295, 295, 301, 306, 328, 334, 336, 340, 350, 361, 365, 368, 374, 381, 383, 387, 403, 412, 417, 420, 428, 433, 451, 467, 489, 504, 506, 509, 513, 516, 525, 526, 543, 548, 549, 553, 556, 561, 571, 594, 775, 804, 835, 840, 861], "highest_longitudinal_frequency_at_gamma_cm-1": 890, "frequencies_at_zone_boundary_cm-1": {"q = (1, 0, 0)": [-122, -99, -97, -26, 41, 58, 72, 81, 84, 85, 96, 97, 102, 108, 113, 120, 131, 140, 145, 148, 162, 163, 166, 178, 182, 194, 208, 208, 213, 216, 225, 239, 239, 242, 252, 253, 256, 263, 270, 271, 274, 289, 302, 318, 324, 329, 331, 346, 349, 354, 354, 360, 369, 423, 425, 429, 433, 434, 444, 450, 458, 468, 473, 480, 489, 502, 505, 513, 514, 534, 541, 542, 547, 551, 551, 556, 557, 596, 750, 777, 819, 830, 865, 868], "q = (1, 0, 1/2)": [-86, -54, 36, 55, 58, 72, 74, 82, 85, 86, 93, 100, 111, 113, 117, 123, 125, 134, 141, 151, 153, 172, 174, 179, 186, 188, 196, 199, 205, 207, 213, 224, 237, 238, 241, 244, 249, 256, 267, 271, 277, 285, 289, 292, 312, 342, 356, 356, 357, 363, 373, 373, 379, 380, 396, 399, 443, 445, 448, 462, 463, 465, 468, 477, 501, 506, 510, 515, 526, 530, 534, 539, 545, 553, 555, 556, 561, 594, 750, 792, 806, 832, 856, 859], "q = (0, 0, 1/2)": [-72, -65, 34, 48, 51, 52, 82, 84, 89, 95, 98, 104, 106, 112, 117, 121, 121, 123, 131, 139, 142, 144, 145, 151, 160, 176, 178, 183, 189, 200, 204, 209, 219, 228, 238, 246, 267, 269, 273, 277, 282, 284, 301, 309, 314, 328, 351, 363, 368, 374, 384, 386, 399, 399, 409, 415, 422, 428, 431, 439, 456, 463, 487, 488, 504, 506, 508, 508, 520, 531, 539, 544, 547, 549, 552, 554, 554, 592, 674, 797, 820, 832, 861, 893], "q = (1/2, 1/2, 1/2)": [-57, 57, 69, 73, 74, 84, 88, 91, 95, 96, 103, 107, 114, 119, 130, 133, 142, 149, 156, 158, 169, 170, 175, 182, 187, 194, 204, 208, 213, 230, 235, 239, 241, 257, 260, 267, 278, 280, 283, 297, 303, 307, 315, 328, 330, 331, 334, 337, 344, 345, 355, 356, 361, 373, 394, 400, 402, 425, 444, 452, 460, 475, 477, 482, 489, 498, 514, 518, 522, 525, 537, 544, 549, 558, 563, 571, 582, 585, 756, 789, 800, 814, 842, 854], "q = (1/2, 1/2, 0)": [54, 63, 66, 71, 71, 83, 90, 96, 96, 103, 104, 107, 110, 115, 122, 134, 137, 157, 159, 168, 171, 180, 181, 188, 193, 204, 205, 210, 221, 229, 231, 234, 240, 251, 252, 257, 257, 271, 278, 295, 297, 306, 314, 320, 322, 338, 338, 350, 355, 358, 359, 371, 373, 378, 384, 407, 412, 420, 423, 439, 457, 464, 477, 482, 498, 503, 516, 522, 528, 534, 536, 539, 553, 554, 561, 565, 582, 586, 763, 796, 797, 812, 839, 848]}, "dispersion_cm-1": {"(ζ, 0, 0)": {"ζ = 0": [-82, -13, 0, 0, 0, 47, 60, 78, 79, 89, 97, 99, 101, 103, 103, 118, 119, 123, 133, 135, 141, 145, 147, 164, 165, 183, 184, 188, 191, 195, 197, 209, 217, 228, 239, 246, 247, 256, 295, 295, 301, 306, 328, 334, 336, 340, 350, 361, 365, 368, 374, 380, 383, 387, 403, 412, 417, 420, 428, 433, 451, 467, 471, 489, 504, 506, 513, 516, 516, 525, 526, 548, 549, 549, 554, 556, 571, 594, 714, 804, 808, 835, 861, 866], "ζ = 1/2*": [-105, -65, -60, 31, 46, 55, 61, 76, 82, 87, 90, 95, 102, 102, 107, 116, 117, 137, 141, 149, 154, 154, 161, 167, 171, 179, 179, 196, 200, 203, 212, 223, 228, 242, 253, 256, 261, 262, 275, 290, 301, 306, 308, 318, 328, 329, 334, 337, 340, 360, 366, 382, 395, 407, 407, 413, 427, 429, 446, 451, 458, 458, 465, 481, 497, 505, 508, 516, 524, 530, 534, 544, 545, 550, 552, 556, 565, 595, 728, 794, 812, 835, 863, 867], "ζ = 1": [-122, -99, -97, -26, 41, 58, 72, 81, 84, 85, 96, 97, 102, 108, 113, 120, 131, 140, 145, 148, 162, 163, 166, 178, 182, 194, 208, 208, 213, 216, 225, 239, 239, 242, 252, 253, 256, 263, 270, 271, 274, 289, 302, 318, 324, 329, 331, 346, 349, 354, 354, 360, 369, 423, 425, 429, 433, 434, 444, 450, 458, 468, 473, 480, 489, 502, 505, 513, 514, 534, 541, 542, 547, 551, 551, 556, 557, 596, 750, 777, 819, 830, 865, 868]}, "(0, ζ, 0)": {"ζ = 0": [-81, 0, 0, 0, 35, 60, 62, 78, 80, 95, 96, 99, 103, 103, 109, 116, 119, 133, 133, 135, 141, 141, 160, 161, 165, 175, 185, 189, 191, 195, 205, 209, 217, 228, 239, 246, 247, 256, 294, 295, 301, 306, 328, 334, 336, 340, 350, 361, 365, 368, 374, 381, 383, 387, 403, 410, 417, 420, 428, 433, 451, 466, 467, 489, 503, 506, 509, 515, 516, 525, 526, 543, 548, 549, 553, 561, 571, 594, 775, 778, 804, 835, 840, 861], "ζ = 1/2*": [58, 60, 66, 70, 72, 78, 91, 94, 100, 102, 104, 105, 107, 118, 138, 149, 151, 154, 158, 159, 168, 170, 174, 181, 192, 206, 207, 211, 222, 224, 231, 232, 233, 238, 258, 259, 273, 274, 286, 286, 308, 314, 317, 320, 329, 333, 335, 335, 343, 350, 360, 361, 369, 394, 400, 404, 414, 416, 424, 432, 462, 464, 475, 486, 501, 503, 518, 519, 524, 535, 538, 542, 543, 557, 561, 566, 583, 584, 763, 792, 800, 815, 843, 844], "ζ = 1": [-122, -99, -97, -26, 41, 58, 72, 81, 84, 85, 96, 97, 102, 108, 113, 120, 131, 140, 145, 148, 162, 163, 166, 178, 182, 194, 208, 208, 213, 216, 225, 239, 239, 242, 252, 253, 256, 263, 270, 271, 274, 289, 302, 318, 324, 329, 331, 346, 349, 354, 354, 360, 369, 423, 425, 429, 433, 434, 444, 450, 458, 468, 473, 480, 489, 502, 505, 513, 514, 534, 541, 542, 547, 551, 551, 556, 557, 596, 750, 777, 819, 830, 865, 868]}, "(0, 0, ζ)": {"ζ = 0": [-82, -13, 0, 0, 0, 43, 60, 78, 79, 93, 97, 99, 103, 103, 107, 113, 118, 119, 133, 135, 141, 145, 146, 164, 164, 165, 184, 189, 191, 195, 202, 209, 217, 228, 239, 246, 247, 256, 295, 295, 301, 306, 328, 334, 336, 340, 350, 361, 365, 368, 374, 380, 383, 387, 403, 412, 417, 420, 428, 433, 451, 467, 475, 489, 504, 506, 509, 513, 516, 525, 526, 548, 549, 553, 556, 561, 571, 594, 668, 804, 822, 836, 861, 890], "ζ = 1/4*": [-81, -15, 22, 35, 48, 57, 74, 77, 87, 87, 95, 100, 101, 106, 108, 116, 118, 129, 130, 140, 141, 143, 146, 158, 160, 162, 170, 178, 189, 197, 197, 208, 224, 235, 251, 252, 256, 274, 282, 286, 292, 295, 298, 311, 339, 348, 348, 359, 362, 371, 373, 379, 384, 403, 411, 414, 419, 420, 429, 438, 459, 466, 475, 489, 503, 509, 509, 510, 519, 528, 530, 545, 551, 552, 555, 556, 563, 593, 671, 799, 823, 834, 861, 892], "ζ = 1/2": [-72, -65, 34, 48, 51, 52, 82, 84, 89, 95, 98, 104, 106, 112, 117, 121, 121, 123, 131, 139, 142, 144, 145, 151, 160, 176, 178, 183, 189, 200, 204, 209, 219, 228, 238, 246, 267, 269, 273, 277, 282, 284, 301, 309, 314, 328, 351, 363, 368, 374, 384, 386, 399, 399, 409, 415, 422, 428, 431, 439, 456, 463, 487, 488, 504, 506, 508, 508, 520, 531, 539, 544, 547, 549, 552, 554, 554, 592, 674, 797, 820, 832, 861, 893]}}, "density_of_states": {"bin_width_cm-1": 50, "percent_of_modes": [1, 9, 10, 9, 10, 8, 8, 7, 6, 6, 9, 6, 0, 0, 0, 2, 3, 2], "percent_imaginary": 1.6}, "mean_frequency_cm-1": null, "zero_point_energy_meV_per_atom": null, "vibrational_entropy_J_per_K_mol_atoms": null, "isochoric_heat_capacity_J_per_K_mol_atoms": null}, "ground_state": {"method": "r²SCAN", "program": "our DFT code", "energy_above_hull_meV_per_atom": 31, "magnetic_order": "none"}, "notes_on_the_results": {"notes": ["There are imaginary modes at 5 of the 6 wavevectors that were calculated. The lowest calculated mode is 122i cm⁻¹ at the zone-boundary point q = (1, 0, 0). It has 98% of its kinetic energy on O. O moves furthest. So the crystal would distort at 0 K, unless zero-point motion prevents it. Heat can make such a structure stable, which harmonic phonons can't show.", "The sums over the modes don't count as values, since they need every mode to be real. With every imaginary mode, which is 1.6% of all, taken as a real one of the same size, the sums over the zone give a mean frequency of 333 cm⁻¹, a zero-point energy of 61.9 meV per atom, and at 298 K an entropy of 22.0 and a heat capacity of 19.6 J/(K·mol of atoms). The lowest gap in the spectrum runs from 596 to 668 cm⁻¹."]}, "run_times": {"this_property": ["Our DFT code, r²SCAN single point, 224 runs: from 16 s (28 atoms, 80 k-points) to 1.9 min (56 atoms, 40 k-points) on 16 vCPUs, summing to 2.9 h.", "Our DFT code, r²SCAN DFPT permittivity and Born charges with their ground state (28 atoms, 45 k-points, further k-points of its own for the field's response): 65 s on 16 vCPUs (AMD EPYC).", "phonopy, phonon spectrum and thermal properties from given force constants (28 atoms): 13 s on 4 vCPUs (AMD EPYC).", "phonopy, phonon density of states from given force constants (28 atoms): 6 s on 4 vCPUs (AMD EPYC).", "phonopy, phonon dispersion from given force constants (28 atoms): 2 s on 4 vCPUs (AMD EPYC).", "Together these used 47 vCPU-hours."]}}